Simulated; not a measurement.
{"formula": "Sc6CrRu5", "space_group": "Cmmm", "property": "altermagnetism and spin splitting", "method": {"name": "r²SCAN", "program": "dft", "known_error": "Its classing of a given order agreed with a second analysis for all 137 antiferromagnets in our tests, so it is as sure as the calculated order and structure."}, "notes": ["The remaining notes are on the crystal's structure and ground state.", "r²SCAN puts the magnetic metals Cr, Fe and Co too low in energy beside many of their compounds, so one that has been made can seem unstable, most of all where that element is among its competing phases.", "r²SCAN can give a metal moments that are too large, or that the real one lacks, and can choose the wrong order."], "structure": {"cell": {"a": 4.536, "b": 13.659, "c": 6.464}, "sites": [["Sc", "4k", 0, 0, 0.263], ["Sc", "8n", 0, 0.3287, 0.2554], ["Cr", "2b", 0.5, 0, 0], ["Ru", "2c", 0.5, 0, 0.5], ["Ru", "4i", 0, 0.1616, 0], ["Ru", "4j", 0, 0.1666, 0.5]], "relaxed_in": "r²SCAN", "starting_structure": "a calculated one from the Alexandria database"}, "values": {"is_altermagnet": false, "largest_spin_moment_within_a_sphere_μB": 3.64}, "ground_state": {"method": "r²SCAN", "program": "dft", "energy_above_hull_meV_per_atom": 16, "magnetic_order": "antiferromagnetic"}, "notes_on_the_results": {"notes": ["In the calculated order, spins are parallel out to 4.54 Å, and opposed in all of the Cr–Cr pairs at 6.46 Å and in none at 7.20 Å. The real crystal's pattern can be another.", "It isn't an altermagnet, since a translation takes one spin's atoms to the other's, which makes the two spins' bands the same at every k-point. None of the orders that were searched is one."]}}